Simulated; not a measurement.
{"formula": "Sr3Sc4O9", "space_group": "R3", "property": "band gap", "method": {"name": "HSE06, without phonons or spin–orbit coupling, but for the values that name the coupling", "program": "dft"}, "notes": ["Coordinates of k are in the reciprocal axes of the conventional cell."], "values": {"band_gap_eV": 5.07, "gap_type": "indirect", "valence_top_at": "zone-boundary point k = (0, 0, 1.5)", "conduction_bottom_at": "Γ", "least_direct_gap_eV": 5.11, "least_direct_gap_at": "Γ", "band_gap_with_spin_orbit_eV": 5.07}, "structure": {"cell": {"a": 5.671, "c": 23.602}, "sites": [["Sr", "3a", 0, 0, 0], ["Sr", "3a", 0, 0, 0.1686], ["Sr", "3a", 0, 0, 0.5773], ["Sc", "3a", 0, 0, 0.3029], ["Sc", "3a", 0, 0, 0.4276], ["Sc", "3a", 0, 0, 0.7415], ["Sc", "3a", 0, 0, 0.8669], ["O", "9b", 0.0126, 0.5732, 0.0293], ["O", "9b", 0.1068, 0.3347, 0.9182], ["O", "9b", 0.115, 0.7735, 0.4762]], "relaxed_in": "r²SCAN", "starting_structure": "a calculated one from the Alexandria database"}, "ground_state": {"method": "r²SCAN", "program": "dft", "energy_above_hull_meV_per_atom": 39, "band_gap_eV": 4.09, "magnetic_order": "none"}, "notes_on_the_results": {"notes": ["Spin–orbit coupling doesn't change the gap in r²SCAN on this structure, and so is taken not to change HSE06's."], "on_the_method": {"known_error": "In our tests on crystals other than halides to which it gave 4 to 6 eV, HSE06 missed 14 measured band gaps by 0.4 eV on average, nearly always too narrow, and 28 edges of absorption by as much, either way."}}, "run_times": {"this_property": ["HSE06 single point with band energies (16 atoms, 25 k-points, bands at 4 k-points): 28 s on 16 vCPUs (AMD EPYC).", "r²SCAN+SOC single point with band energies (16 atoms, 49 k-points, with a search for the band edges): 75 s on 16 vCPUs (AMD EPYC).", "Together these used 27 vCPU-minutes.", "Of these, the runs added for a study of the band edges with spin–orbit coupling used 20 vCPU-minutes."]}}